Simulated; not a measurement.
{"formula": "Tl2UF6", "space_group": "Immm", "property": "magnetic ground state among collinear orders", "method": {"name": "r²SCAN+U (U = 1 eV on uranium)", "program": "dft", "known_error": "On oxides and halides of Ce and uranium we have tested it on only two measured magnets, which are too few to give its error."}, "notes": ["The moments are spins alone, and a site's is that within a sphere whose radius is about 0.4 of its atom's shortest bond.", "The values with spin–orbit coupling rest on a further run, with no atom moved and the spins started along c. All the others leave it out. A small change in an actinide's spin doesn't show that the coupling matters little.", "The moments on uranium are the spins alone, without the orbital moment, which opposes the spin and is usually as large or larger. The real moments on uranium, and their order, may be quite different, or they may vanish.", "In our tests on UO₂, CeO₂ and CeF₃, the gap in r²SCAN+U was about 1 to 3 eV too narrow (against the measured gaps in Chen and Kaltsoyannis, J. Phys. Chem. C 126, 11426, 2022; Lukens et al., Chemical Science, 2023; and Itoh et al., Journal of Luminescence, 2009).", "With spin–orbit coupling a gap in r²SCAN+U is usually too narrow, so it needn't be nearer the real one than the gap without."], "caution": "Some of these results are doubtful; see the notes after them.", "structure": {"cell": {"a": 4.147, "b": 6.436, "c": 12.829}, "sites": [["Tl", "4i", 0, 0, 0.3336], ["U", "2a", 0, 0, 0], ["F", "4h", 0, 0.309, 0.5], ["F", "8l", 0, 0.2164, 0.1341]], "relaxed_in": "r²SCAN+U (U = 1 eV on uranium)", "starting_structure": "a calculated one, made by putting other elements into a structure from the Materials Project or the Crystallography Open Database and relaxing it with the learned potential PET-OMat"}, "values": {"magnetic_order": "ferromagnetic", "kind_of_order_is_decided_in_this_method": false, "net_moment_μB_per_formula_unit": 2.0, "magnetisation_T": 0.14, "site_moments_μB": {"U": 1.68}, "with_spin_orbit": {"sizes_of_spin_moments_μB": {"U": 1.6}, "net_spin_moment_μB_per_formula_unit": 1.91}, "without_it_on_the_same_k_points": {"sizes_of_spin_moments_μB": {"U": 1.68}, "net_spin_moment_μB_per_formula_unit": 2.0}, "list_of_orders": [{"order": "spins opposed in none of the U–U pairs at 4.15 Å, none at 6.44 Å and all at 7.47 Å", "energy_meV_per_magnetic_atom": -0.1}, {"order": "parallel spins", "energy_meV_per_magnetic_atom": 0}, {"order": "spins opposed in all of the U–U pairs at 4.15 Å, all at 6.44 Å and half at 7.47 Å", "energy_meV_per_magnetic_atom": 0.0}, {"order": "spins opposed in none of the U–U pairs at 4.15 Å, all at 6.44 Å and half at 7.47 Å", "energy_meV_per_magnetic_atom": 0.0}]}, "ground_state": {"method": "r²SCAN+U", "program": "dft", "energy_above_hull_meV_per_atom": 6}, "notes_on_the_results": {"notes": ["By their coarse meshes of k-points, the list's energies can be several meV off.", "The lowest orders that were compared lie within 1 meV per magnetic atom of each other, so in this method the crystal would order only below about 10 K, if at all, unless other pairs of spins couple more strongly.", "The magnetic order is undecided, since the lowest states are too close to rank with confidence. One of them has opposed spins and no net moment, and the values are for another.", "This is the lowest state found from six collinear starts. The list's distances and energies, per U, are from rougher runs with fewer k-points, on the structure relaxed from parallel spins. With the full k-points, and relaxed only where that promised a gain, the best other state lies within 0.1 meV per U of it. In the rougher runs, an opposed order at +0.1 meV per U has a gap in r²SCAN+U that is 0.18 eV wider than parallel spins'. The list leaves out further states, from +0.1 up.", "The electrons with a U may settle in several states, and this is the lowest that a search found in this cell."]}}